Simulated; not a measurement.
{"formula": "Mo2Fe5SiB2", "space_group": "P4/mbm", "property": "altermagnetism and spin splitting", "method": {"name": "r²SCAN", "program": "dft", "known_error": "Its classing of a given order agreed with a second analysis for all 137 antiferromagnets in our tests, so it is as sure as the calculated order and structure."}, "notes": ["The remaining notes are on the crystal's structure and ground state.", "r²SCAN puts the magnetic metals Cr, Fe and Co too low in energy beside many of their compounds, so one that has been made can seem unstable, most of all where that element is among its competing phases.", "r²SCAN can give a metal moments that are too large, or that the real one lacks, and can choose the wrong order."], "values": {"is_altermagnet": false, "largest_spin_moment_within_a_sphere_μB": 1.16, "best_other_order_less_best_altermagnet_meV_per_magnetic_atom": -35}, "structure": {"cell": {"a": 8.645, "c": 2.77}, "sites": [["Mo", "4g", 0.1785, 0.6785, 0], ["Fe", "2c", 0, 0.5, 0.5], ["Fe", "8j", 0.0622, 0.2131, 0.5], ["Si", "2a", 0, 0, 0], ["B", "4g", 0.3769, 0.8769, 0]], "relaxed_in": "r²SCAN", "starting_structure": "a calculated one from the Alexandria database"}, "ground_state": {"method": "r²SCAN", "program": "dft", "energy_above_hull_meV_per_atom": 158, "magnetic_order": "antiferromagnetic"}, "notes_on_the_results": {"notes": ["In the calculated order, spins are opposed in all of the Fe1–Fe2 pairs at 2.54 Å and in all of the Fe2–Fe2 pairs at 2.71 Å. An element's sites are numbered as they come in the structure. The real crystal's pattern can be another.", "It isn't an altermagnet, since a translation takes one spin's atoms to the other's, which makes the two spins' bands the same at every k-point. Of the orders that were searched, the best altermagnet lies 35 meV per Fe higher. That compares the best order of each sort on the structure and k-points of the search's rougher runs, and so leaves out what each gains by relaxing."]}}